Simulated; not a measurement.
{"formula": "TiVAl", "space_group": "P6_3/mmc", "property": "magnetocrystalline anisotropy and orbital moments", "method": {"name": "r²SCAN with spin–orbit coupling, in the projected form, by second variation, summed by tetrahedra", "program": "dft", "known_error": "On 20 ferromagnetic metals in our tests, given their measured structures and orders, it had the measured easy direction for 16 and the anisotropy constant within a factor of two for 10, but another order can reverse its sign. r²SCAN has no unique form for spins that can tilt. On 60 random magnets with small cells, in the DFT code but with smearing, older PAW data and coarser k-meshes, the spin–orbit part in its multicollinear form, which we trust less, differed from the projected form's by a median of 21%, and had the other sign for 6. In the projected form, second variation came within 10% of self-consistent runs for 56 of the 58 of those that had both."}, "notes": ["In the calculated order, spins are opposed in all of the V–V pairs at 3.74 Å and in none at 4.46 Å. The real crystal's pattern can be another.", "The anisotropy is for 0 K, and includes the dipolar energy. We haven't tested the orbital moments against measurements.", "The remaining notes are on the crystal's structure and ground state.", "r²SCAN can give a metal moments that are too large, or that the real one lacks, and can choose the wrong order.", "r²SCAN's large moments on V made several metals' volumes over 5% too large in our tests."], "structure": {"cell": {"a": 4.463, "c": 5.414}, "sites": [["Ti", "2a", 0, 0, 0], ["V", "2c", "1/3", "2/3", 0.25], ["Al", "2d", "1/3", "2/3", 0.75]], "relaxed_in": "r²SCAN", "starting_structure": "a calculated one from the Open Quantum Materials Database"}, "values": {"anisotropy_constant_MJ_per_m3": -0.063, "anisotropy_energy_meV_per_magnetic_atom": -0.018, "easy_plane_at_right_angles_to": "c", "direction_is_clear_of_the_k_point_error": true, "orbital_moments_μB": {"spins along c": {"V": -0.02}, "spins along a": {"V": -0.022}}}, "ground_state": {"method": "r²SCAN", "program": "dft", "energy_above_hull_meV_per_atom": 46, "magnetic_order": "antiferromagnetic"}, "notes_on_the_results": {"notes": ["Spin–orbit coupling is added to the collinear state by second variation. In r²SCAN the spin moments within atomic spheres are V ±1.83 μB.", "The spins lie in the plane at right angles to c. Along c they cost 0.0183 meV per magnetic atom more, so K = −0.063 MJ/m³, to within about 0.007 from the k-points and how they are summed.", "In meV per magnetic atom, the energy along a less that along c is made of −0.0068 from spin–orbit coupling in second variation with smearing, −0.0041 from removing the smearing and −0.0074 from the dipolar fields between the atoms (without a sample's shape). Half the change in each element's spin–orbit energy is Ti +0.0116, V −0.0175, Al −0.0013. That splits what two elements cause together equally between them, and would add up to the first part if second order were exact. The shares leave out what removing the smearing adds, so they are at best a rough guide to which element causes the anisotropy.", "Orbital moments are means over a site's atoms, projected on orthogonalised (Löwdin) atomic orbitals, in second variation, and positive where parallel to the atom's spin.", "The dipolar part is summed over the spin density of the run without spin–orbit coupling. It leaves out each atom's field on itself, taking an atom to be all the points that lie nearest to it. With touching spheres as the atoms, it would be −0.0053 meV per magnetic atom, in place of −0.0074.", "In its projected form, r²SCAN sees the spin density only along the direction that is being tested, so a tilt of the spins away from that direction has no exchange field.", "The finest k-mesh has 4,536 points. The directions' energies are summed on it by tetrahedra, which have no smearing but converge more slowly with the k-mesh. The density, the spin and orbital moments and the elements' shares have a Gaussian smearing of 0.1 eV. The PAW data and the cutoff, of 429 eV, are the defaults of the DFT code."]}, "run_times": {"this_property": ["r²SCAN single point (6 atoms, 567 k-points, spin-polarised): 12 s on 4 vCPUs (Intel Xeon).", "NumPy and SciPy, dipolar sum over the spin density: 2 s on 4 vCPUs (Intel Xeon).", "r²SCAN single point with force-theorem magnetic anisotropy, continued from the converged state (6 atoms, 567 k-points, 4,536-point k-mesh for the non-self-consistent bands, spin-polarised): 78 s on 4 vCPUs (Intel Xeon).", "Together these used 6.1 vCPU-minutes."]}}